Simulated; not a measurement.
{"material": "CdSe₀.₂₅Te₀.₇₅/InSb on InSb(110)", "family": "junctions between semiconductors of different families", "design": {"substrate": "InSb", "face": "110", "first": "CdSe0.25Te0.75", "second": "InSb"}, "junction": "CdSe₀.₂₅Te₀.₇₅/InSb on InSb(110)", "substrate": "InSb", "face": "110", "method": "VASP. Each layer is strained to the substrate's lattice and relaxed in r²SCAN+rVV10. Its band edges are HSE06's, plus the shift that spin–orbit coupling gives the valence edge in r²SCAN. A superlattice of the two, relaxed in r²SCAN, lines them up. An alloy's conduction edge is the centre of its lowest unfolded valley. Its valence edge comes from the centre of its cell's three top levels, split again by the standard three-band formula, with its parents' calculated splitting under this strain and the cell's own strength of spin–orbit coupling.", "check_against_measurements": {"summary": "Against 14 measured junctions between families, the barrier for holes missed by 0.38 eV on average and by up to 0.75. Ten have germanium or its tin alloy as one side, six of them from one laboratory, and all ten steps came out too large in size. Only two join a III–V to a II–VI, and both came out about 0.2 eV too small. The other two, with silicon and copper chloride, came out 0.6 eV too small, and silicon-rich layers were left out of these rules after that was seen. Ten were measured on (001), where the offset depends on the interface's make-up, and all were calculated on (110). Barriers for electrons missed by 0.34 on average, their changes were no better than predicting none, and the gaps weren't scored.", "properties": {"barrier for holes": {"bar": "missed, with values 0.38 eV off on average against a bar of 0.34, though its error in a change is 0.17 where predicting no change has 0.49", "least_change_taken_as_resolved": "0.65 eV"}}, "failed": {"barrier for electrons": "an error in a change of 0.34 eV, against a bar of 0.17 and 0.33 for predicting no change"}}, "limits": "The atoms are at rest and the interfaces abrupt. Each layer is taken as coherent and uniform, whether or not it could be grown so. This method's gaps are mostly too small, by up to about 0.3 eV in cubic III–V compounds, 0.5 in cubic II–VI ones and 0.9 in ZnO, so it can close a narrow gap that is really open. Real interfaces between families mix and dope each other, which is left out. Against the centre of the top levels in cells of 256 atoms, in r²SCAN without spin–orbit coupling, an alloy's valence edge was mostly within 0.04 eV, but up to 0.12 too low in alloys of very unlike anions, whose highest, partly localised level lay up to 0.18 above it. The small cell also mixes the valleys, so the conduction edge can lie 0.3 eV above the cell's lowest level, and is then uncertain by about 0.1.", "definition": "A barrier is the step in energy that a carrier meets in passing from the first layer into the second, as the mean of the superlattice's two interfaces. For electrons it is the second layer's conduction edge less the first's, and for holes the first layer's valence edge less the second's.", "barriers_eV": {"HSE06": {"electrons": -0.179, "holes": -0.74}, "HSE06 with spin–orbit coupling": {"electrons": -0.179, "holes": -0.779}}, "alignment_as_calculated": "of type I, with both carriers in the second layer, though its smaller barrier is near enough to zero for the method's error to change the type", "first_layer": {"material": "CdSe0.25Te0.75", "cell": "one special quasirandom structure of 32 atoms", "unstrained_a_by_Vegards_law_A": 6.425, "mean_strain_in_plane_percent": 1.59, "strain_along_growth_axis_percent": -1.51, "mean_tensile_stress_in_plane_GPa": 1.1, "mean_bond_lengths_A": {"Cd–Se": 2.694, "Cd–Te": 2.835}, "band_gap_eV": {"HSE06": 1.226, "HSE06 with spin–orbit coupling": 1.034}, "HSE06_valleys_above_conduction_edge_eV": {"Γ": [0.0], "L": [1.23, 1.22, 1.43, 1.44], "X": [2.07, 2.07, 1.96], "Δ": [2.12, 2.12, 2.05]}, "splitting_of_top_two_valence_bands_from_its_parents_under_this_strain_eV": 0.107, "small_cells_own_highest_level_above_the_valence_edge_eV": 0.026, "structure_before_relaxing": {"cell_A": [[9.231, 0.0, 0.0], [0.0, 13.054, 0.0], [0.0, 0.0, 9.001]], "symbols": ["Cd", "Se", "Cd", "Se", "Cd", "Te", "Cd", "Te", "Cd", "Te", "Cd", "Se", "Cd", "Te", "Cd", "Se", "Cd", "Te", "Cd", "Te", "Cd", "Te", "Cd", "Te", "Cd", "Te", "Cd", "Te", "Cd", "Te", "Cd", "Te"], "positions_A": [[0.0, 0.0, 1.125], [0.0, 1.632, 3.375], [2.308, 3.264, 3.375], [2.308, 4.895, 1.125], [0.0, 0.0, 5.626], [0.0, 1.632, 7.876], [2.308, 3.264, 7.876], [2.308, 4.895, 5.626], [0.0, 6.527, 1.125], [0.0, 8.159, 3.375], [2.308, 9.79, 3.375], [2.308, 11.422, 1.125], [0.0, 6.527, 5.626], [0.0, 8.159, 7.876], [2.308, 9.79, 7.876], [2.308, 11.422, 5.626], [4.615, 0.0, 1.125], [4.615, 1.632, 3.375], [6.923, 3.264, 3.375], [6.923, 4.895, 1.125], [4.615, 0.0, 5.626], [4.615, 1.632, 7.876], [6.923, 3.264, 7.876], [6.923, 4.895, 5.626], [4.615, 6.527, 1.125], [4.615, 8.159, 3.375], [6.923, 9.79, 3.375], [6.923, 11.422, 1.125], [4.615, 6.527, 5.626], [4.615, 8.159, 7.876], [6.923, 9.79, 7.876], [6.923, 11.422, 5.626]]}, "structure_after_relaxing": {"cell_A": [[9.231, 0.0, 0.0], [0.0, 13.054, 0.0], [0.0, 0.0, 8.949]], "symbols": ["Cd", "Se", "Cd", "Se", "Cd", "Te", "Cd", "Te", "Cd", "Te", "Cd", "Se", "Cd", "Te", "Cd", "Se", "Cd", "Te", "Cd", "Te", "Cd", "Te", "Cd", "Te", "Cd", "Te", "Cd", "Te", "Cd", "Te", "Cd", "Te"], "positions_A": [[0.098, -0.014, 1.208], [0.053, 1.617, 3.341], [2.217, 3.232, 3.267], [2.295, 4.887, 1.147], [0.106, 0.009, 5.502], [0.052, 1.617, 7.843], [2.305, 3.327, 7.927], [2.294, 4.882, 5.572], [0.102, 6.445, 1.119], [0.055, 8.209, 3.333], [2.306, 9.945, 3.359], [2.284, 11.46, 1.131], [0.008, 6.535, 5.596], [0.055, 8.212, 7.855], [2.297, 9.963, 7.828], [2.284, 11.467, 5.58], [4.514, -0.105, 1.125], [4.573, 1.633, 3.342], [7.025, 3.103, 3.347], [6.936, 4.89, 1.141], [4.507, -0.08, 5.585], [4.565, 1.62, 7.843], [6.926, 3.187, 7.836], [6.936, 4.878, 5.569], [4.514, 6.428, 1.128], [4.558, 8.207, 3.333], [6.921, 9.747, 3.347], [6.943, 11.481, 1.132], [4.606, 6.513, 5.585], [4.56, 8.208, 7.853], [6.93, 9.771, 7.839], [6.942, 11.48, 5.579]]}}, "second_layer": {"material": "InSb", "cell": "four atoms", "unstrained_a_by_Vegards_law_A": 6.527, "mean_strain_in_plane_percent": 0.0, "strain_along_growth_axis_percent": 0.0, "mean_tensile_stress_in_plane_GPa": 0.0, "mean_bond_lengths_A": {"In–Sb": 2.826}, "band_gap_eV": {"HSE06": 0.308, "HSE06 with spin–orbit coupling": 0.077}, "HSE06_valleys_above_conduction_edge_eV": {"Γ": [-0.0], "L": [0.74, 0.74, 0.74, 0.74], "Δ": [1.42, 1.42, 1.42], "X": [1.55, 1.55, 1.55]}, "r2SCAN_splitting_of_top_two_valence_bands_eV": 0.0, "structure_before_relaxing": {"cell_A": [[4.615, 0.0, 0.0], [0.0, 6.527, 0.0], [0.0, 0.0, 4.615]], "symbols": ["In", "Sb", "In", "Sb"], "positions_A": [[0.0, 0.0, 1.154], [0.0, 1.632, 3.461], [2.308, 3.264, 3.461], [2.308, 4.895, 1.154]]}, "structure_after_relaxing": {"cell_A": [[4.615, 0.0, 0.0], [0.0, 6.527, 0.0], [0.0, 0.0, 4.615]], "symbols": ["In", "Sb", "In", "Sb"], "positions_A": [[0.0, 0.0, 1.154], [0.0, 1.632, 3.461], [2.308, 3.264, 3.461], [2.308, 4.895, 1.154]]}}, "superlattice_before_relaxing": {"cell_A": [[9.231, 0.0, 0.0], [0.0, 13.054, 0.0], [0.0, 0.0, 36.36]], "symbols": ["Cd", "Se", "Cd", "Se", "Cd", "Te", "Cd", "Te", "Cd", "Te", "Cd", "Se", "Cd", "Te", "Cd", "Se", "Cd", "Te", "Cd", "Te", "Cd", "Te", "Cd", "Te", "Cd", "Te", "Cd", "Te", "Cd", "Te", "Cd", "Te", "Cd", "Se", "Cd", "Se", "Cd", "Te", "Cd", "Te", "Cd", "Te", "Cd", "Se", "Cd", "Te", "Cd", "Se", "Cd", "Te", "Cd", "Te", "Cd", "Te", "Cd", "Te", "Cd", "Te", "Cd", "Te", "Cd", "Te", "Cd", "Te", "In", "Sb", "In", "Sb", "In", "Sb", "In", "Sb", "In", "Sb", "In", "Sb", "In", "Sb", "In", "Sb", "In", "Sb", "In", "Sb", "In", "Sb", "In", "Sb", "In", "Sb", "In", "Sb", "In", "Sb", "In", "Sb", "In", "Sb", "In", "Sb", "In", "Sb", "In", "Sb", "In", "Sb", "In", "Sb", "In", "Sb", "In", "Sb", "In", "Sb", "In", "Sb", "In", "Sb", "In", "Sb", "In", "Sb", "In", "Sb", "In", "Sb", "In", "Sb"], "positions_A": [[0.098, 13.04, 1.208], [0.053, 1.617, 3.341], [2.217, 3.232, 3.267], [2.295, 4.887, 1.147], [0.106, 0.009, 5.502], [0.052, 1.617, 7.843], [2.305, 3.327, 7.927], [2.294, 4.882, 5.572], [0.102, 6.445, 1.119], [0.055, 8.209, 3.333], [2.306, 9.945, 3.359], [2.284, 11.46, 1.131], [0.008, 6.535, 5.596], [0.055, 8.212, 7.855], [2.297, 9.963, 7.828], [2.284, 11.467, 5.58], [4.514, 12.949, 1.125], [4.573, 1.633, 3.342], [7.025, 3.103, 3.347], [6.936, 4.89, 1.141], [4.507, 12.974, 5.585], [4.565, 1.62, 7.843], [6.926, 3.187, 7.836], [6.936, 4.878, 5.569], [4.514, 6.428, 1.128], [4.558, 8.207, 3.333], [6.921, 9.747, 3.347], [6.943, 11.481, 1.132], [4.606, 6.513, 5.585], [4.56, 8.208, 7.853], [6.93, 9.771, 7.839], [6.942, 11.48, 5.579], [0.098, 13.04, 10.157], [0.053, 1.617, 12.291], [2.217, 3.232, 12.217], [2.295, 4.887, 10.096], [0.106, 0.009, 14.451], [0.052, 1.617, 16.792], [2.305, 3.327, 16.877], [2.294, 4.882, 14.522], [0.102, 6.445, 10.068], [0.055, 8.209, 12.282], [2.306, 9.945, 12.308], [2.284, 11.46, 10.081], [0.008, 6.535, 14.545], [0.055, 8.212, 16.805], [2.297, 9.963, 16.777], [2.284, 11.467, 14.529], [4.514, 12.949, 10.075], [4.573, 1.633, 12.291], [7.025, 3.103, 12.296], [6.936, 4.89, 10.09], [4.507, 12.974, 14.534], [4.565, 1.62, 16.793], [6.926, 3.187, 16.786], [6.936, 4.878, 14.519], [4.514, 6.428, 10.078], [4.558, 8.207, 12.283], [6.921, 9.747, 12.296], [6.943, 11.481, 10.081], [4.606, 6.513, 14.534], [4.56, 8.208, 16.802], [6.93, 9.771, 16.789], [6.942, 11.48, 14.529], [0.0, 0.0, 19.053], [0.0, 1.632, 21.36], [2.308, 3.264, 21.36], [2.308, 4.895, 19.053], [0.0, 0.0, 23.668], [0.0, 1.632, 25.976], [2.308, 3.264, 25.976], [2.308, 4.895, 23.668], [0.0, 0.0, 28.283], [0.0, 1.632, 30.591], [2.308, 3.264, 30.591], [2.308, 4.895, 28.283], [0.0, 0.0, 32.899], [0.0, 1.632, 35.206], [2.308, 3.264, 35.206], [2.308, 4.895, 32.899], [0.0, 6.527, 19.053], [0.0, 8.159, 21.36], [2.308, 9.79, 21.36], [2.308, 11.422, 19.053], [0.0, 6.527, 23.668], [0.0, 8.159, 25.976], [2.308, 9.79, 25.976], [2.308, 11.422, 23.668], [0.0, 6.527, 28.283], [0.0, 8.159, 30.591], [2.308, 9.79, 30.591], [2.308, 11.422, 28.283], [0.0, 6.527, 32.899], [0.0, 8.159, 35.206], [2.308, 9.79, 35.206], [2.308, 11.422, 32.899], [4.615, 0.0, 19.053], [4.615, 1.632, 21.36], [6.923, 3.264, 21.36], [6.923, 4.895, 19.053], [4.615, 0.0, 23.668], [4.615, 1.632, 25.976], [6.923, 3.264, 25.976], [6.923, 4.895, 23.668], [4.615, 0.0, 28.283], [4.615, 1.632, 30.591], [6.923, 3.264, 30.591], [6.923, 4.895, 28.283], [4.615, 0.0, 32.899], [4.615, 1.632, 35.206], [6.923, 3.264, 35.206], [6.923, 4.895, 32.899], [4.615, 6.527, 19.053], [4.615, 8.159, 21.36], [6.923, 9.79, 21.36], [6.923, 11.422, 19.053], [4.615, 6.527, 23.668], [4.615, 8.159, 25.976], [6.923, 9.79, 25.976], [6.923, 11.422, 23.668], [4.615, 6.527, 28.283], [4.615, 8.159, 30.591], [6.923, 9.79, 30.591], [6.923, 11.422, 28.283], [4.615, 6.527, 32.899], [4.615, 8.159, 35.206], [6.923, 9.79, 35.206], [6.923, 11.422, 32.899]]}, "superlattice_after_relaxing": {"cell_A": [[9.231, 0.0, 0.0], [0.0, 13.054, 0.0], [0.0, 0.0, 36.36]], "symbols": ["Cd", "Se", "Cd", "Se", "Cd", "Te", "Cd", "Te", "Cd", "Te", "Cd", "Se", "Cd", "Te", "Cd", "Se", "Cd", "Te", "Cd", "Te", "Cd", "Te", "Cd", "Te", "Cd", "Te", "Cd", "Te", "Cd", "Te", "Cd", "Te", "Cd", "Se", "Cd", "Se", "Cd", "Te", "Cd", "Te", "Cd", "Te", "Cd", "Se", "Cd", "Te", "Cd", "Se", "Cd", "Te", "Cd", "Te", "Cd", "Te", "Cd", "Te", "Cd", "Te", "Cd", "Te", "Cd", "Te", "Cd", "Te", "In", "Sb", "In", "Sb", "In", "Sb", "In", "Sb", "In", "Sb", "In", "Sb", "In", "Sb", "In", "Sb", "In", "Sb", "In", "Sb", "In", "Sb", "In", "Sb", "In", "Sb", "In", "Sb", "In", "Sb", "In", "Sb", "In", "Sb", "In", "Sb", "In", "Sb", "In", "Sb", "In", "Sb", "In", "Sb", "In", "Sb", "In", "Sb", "In", "Sb", "In", "Sb", "In", "Sb", "In", "Sb", "In", "Sb", "In", "Sb", "In", "Sb", "In", "Sb"], "positions_A": [[0.111, 13.023, 1.111], [0.058, 1.497, 3.337], [2.219, 3.109, 3.234], [2.292, 4.781, 1.097], [0.103, -0.101, 5.498], [0.048, 1.522, 7.823], [2.306, 3.228, 7.877], [2.294, 4.783, 5.522], [0.109, 6.399, 1.023], [0.057, 8.099, 3.309], [2.306, 9.832, 3.36], [2.286, 11.374, 1.128], [0.004, 6.433, 5.577], [0.052, 8.106, 7.839], [2.298, 9.851, 7.798], [2.285, 11.367, 5.564], [4.503, 12.929, 0.998], [4.571, 1.507, 3.315], [7.028, 2.963, 3.328], [6.936, 4.815, 1.156], [4.509, 12.871, 5.572], [4.566, 1.52, 7.828], [6.922, 3.094, 7.806], [6.935, 4.771, 5.53], [4.503, 6.374, 1.048], [4.556, 8.099, 3.317], [6.921, 9.632, 3.307], [6.941, 11.417, 1.105], [4.609, 6.41, 5.57], [4.563, 8.102, 7.837], [6.929, 9.671, 7.806], [6.941, 11.371, 5.539], [0.095, 12.934, 10.126], [0.056, 1.513, 12.259], [2.216, 3.131, 12.162], [2.295, 4.788, 10.048], [0.095, -0.102, 14.415], [0.013, 1.552, 16.745], [2.306, 3.239, 16.867], [2.288, 4.762, 14.475], [0.101, 6.346, 10.058], [0.057, 8.097, 12.285], [2.305, 9.836, 12.245], [2.286, 11.363, 10.036], [0.0, 6.41, 14.548], [0.02, 8.151, 16.784], [2.304, 9.888, 16.705], [2.282, 11.375, 14.447], [4.516, 12.853, 10.065], [4.57, 1.53, 12.289], [7.027, 2.989, 12.254], [6.936, 4.79, 10.063], [4.516, 12.857, 14.528], [4.603, 1.55, 16.784], [6.925, 3.218, 16.856], [6.939, 4.758, 14.48], [4.514, 6.327, 10.065], [4.555, 8.097, 12.278], [6.921, 9.633, 12.264], [6.941, 11.374, 10.054], [4.61, 6.371, 14.514], [4.593, 8.142, 16.746], [6.923, 9.793, 16.848], [6.944, 11.373, 14.492], [0.003, 0.01, 19.167], [-0.003, 1.76, 21.38], [2.307, 3.392, 21.392], [2.311, 4.955, 19.054], [0.004, 0.113, 23.682], [0.004, 1.737, 25.998], [2.307, 3.372, 26.018], [2.307, 5.002, 23.712], [0.003, 0.11, 28.308], [-0.006, 1.733, 30.622], [2.307, 3.359, 30.637], [2.307, 4.998, 28.328], [0.005, 0.112, 32.94], [0.031, 1.685, 35.275], [2.308, 3.336, 35.176], [2.311, 5.027, 32.922], [0.004, 6.556, 19.171], [-0.004, 8.278, 21.398], [2.306, 9.905, 21.357], [2.311, 11.469, 19.013], [0.003, 6.635, 23.697], [0.004, 8.271, 25.997], [2.308, 9.908, 26.004], [2.307, 11.526, 23.681], [0.002, 6.632, 28.294], [-0.006, 8.271, 30.591], [2.307, 9.893, 30.64], [2.307, 11.527, 28.325], [0.005, 6.658, 32.901], [0.03, 8.194, 35.253], [2.305, 9.859, 35.235], [2.312, 11.532, 32.952], [4.612, 0.018, 19.197], [4.618, 1.765, 21.401], [6.924, 3.407, 21.383], [6.92, 4.957, 19.033], [4.612, 0.109, 23.691], [4.612, 1.74, 25.996], [6.924, 3.364, 26.009], [6.924, 5.006, 23.709], [4.613, 0.105, 28.295], [4.622, 1.739, 30.594], [6.925, 3.382, 30.627], [6.924, 5.002, 28.31], [4.612, 0.124, 32.903], [4.586, 1.681, 35.238], [6.924, 3.244, 35.133], [6.92, 5.019, 32.934], [4.612, 6.569, 19.153], [4.62, 8.279, 21.391], [6.924, 9.919, 21.403], [6.919, 11.473, 19.066], [4.613, 6.635, 23.692], [4.613, 8.27, 25.997], [6.924, 9.897, 26.013], [6.924, 11.536, 23.714], [4.614, 6.631, 28.298], [4.622, 8.272, 30.597], [6.924, 9.912, 30.619], [6.924, 11.536, 28.311], [4.611, 6.671, 32.917], [4.586, 8.193, 35.283], [6.927, 9.761, 35.145], [6.92, 11.528, 32.936]]}, "run_times": ["r²SCAN+rVV10 relaxation of a strained layer in VASP, 2 runs (4 to 32 atoms): 134 to 2,721 s each on 16 vCPUs (AMD EPYC).", "r²SCAN and HSE06 levels of a strained layer in VASP, 2 runs (4 to 32 atoms): 279 to 3,037 s each on 16 vCPUs (AMD EPYC).", "r²SCAN levels of a strained layer, without and with spin–orbit coupling, in VASP, 2 runs (4 to 32 atoms): 91 to 1,098 s each on 16 vCPUs (AMD EPYC).", "r²SCAN relaxation of the superlattice in VASP (128 atoms): 5,244 s on 60 vCPUs (AMD EPYC)."]}